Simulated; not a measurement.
{"formula": "SrAu2", "space_group": "P6/mmm", "property": "relaxed structure and formation energy", "method": {"name": "r²SCAN", "program": "our DFT code", "known_error": "On alloys and other crystals with few anions or none in our tests, it missed measured formation enthalpies by 0.05 eV per atom and volumes by 1.5% on average. Its competing phases and elements may have used any of our builds. Put on one zero, their energies agreed within 0.13 meV per atom in nine of ten, but about one magnetic run in fifty ended in another state."}, "notes": ["A learned potential took the relaxation's first steps, and DFT finished it. No distortion of lower symmetry was looked for, except any that an order of spins or orbitals brings, so the crystal may be unstable against one.", "The values with spin–orbit coupling rest on a further run, with no atom moved. All the others leave it out. In our tests on six compounds, our DFT code and VASP differed by 0.01 eV per atom on average in the coupling's effect on the formation energy.", "The hull is built from a list of measured and predicted phases of these elements, in the same method. Most of those were relaxed by a learned potential and then loosely by DFT, which in a few left the potential's cell as it was.", "In our tests the cohesive energies of 22 transition metals missed by 0.4 eV per atom on average, and a compound carries its elements' errors in proportion.", "The states at the Fermi level are averaged over about 0.1 eV.", "The formation energy is relative to fcc Sr (ferromagnetic in r²SCAN, unlike the real metal; the moments lower that metal by about 8 meV per Sr atom) and fcc Au."], "values": {"formation_energy_eV_per_atom": -0.79, "energy_above_hull_meV_per_atom": 0, "cohesive_energy_eV_per_atom": 3.67, "band_gap_eV": 0.0, "states_at_fermi_level_per_eV_per_atom": 0.29, "unenhanced_sommerfeld_coefficient_mJ_per_K2_per_mol_of_atoms": 0.68, "density_g_per_cm3": 10.47, "volume_Å3_per_atom": 25.45, "magnetic_order": "none", "formation_energy_with_spin_orbit_eV_per_atom": -0.779, "band_gap_with_spin_orbit_eV": 0.0, "states_at_fermi_level_with_spin_orbit_per_eV_per_atom": 0.3, "dimensions_of_bonding": 3, "is_polar": false, "nearest_neighbours_Å": {"Au–Au": 2.74, "Sr–Au": 3.37}, "neighbours": {"Sr": "12 Au at 3.37 Å and 2 Sr at 3.91 Å", "Au": "3 Au at 2.74 Å and 6 Sr at 3.37 Å"}, "lowest_mixture_of_other_formulas": [{"formula": "Sr3Au5", "space_group": "Cmcm", "share_of_atoms": 0.593, "formation_energy_eV_per_atom": -0.797, "structure_is_by_analogy": true}, {"formula": "Sr3Au8", "space_group": "Immm", "share_of_atoms": 0.407, "formation_energy_eV_per_atom": -0.647, "structure_is_from": "Alexandria"}], "energy_above_that_mixture_meV_per_atom": -54}, "measured": ["Measured on SrAu2 (Imma): volume 24.15 Å³/atom (diffraction)."], "structure": {"cell": {"a": 4.75, "c": 3.908}, "sites": [["Sr", "1a", 0, 0, 0], ["Au", "2d", "1/3", "2/3", 0.5]], "relaxed_in": "r²SCAN", "before_relaxation": {"source": "a calculated one from the Alexandria database", "space_group": "P6/mmm", "cell": {"a": 4.816, "c": 3.902}, "sites": [["Sr", "1a", 0, 0, 0], ["Au", "2d", "1/3", "2/3", 0.5]]}}, "notes_on_the_results": {"notes": ["Another structure of this formula, a measured one (COD 1510467) in space group Imma, lies 3 meV per atom below the crystal, which counts as a tie, and its volume is about 3% smaller.", "The relaxed crystal is itself among the listed phases, one built by analogy with a form of BaAu₂.", "No lower state came from starting with parallel spins."]}, "run_times": {"relaxation_and_ground_state": ["The learned potential PET-MAD, first guess at the structure, which DFT may not use (3 atoms): 8 s on 4 vCPUs (AMD EPYC).", "Our DFT code, r²SCAN single point, 4 runs (3 atoms): from 5 s (576 k-points, light settings) to 7 s (576 k-points, spin-polarised, light settings) on 4 vCPUs (AMD EPYC), summing to 25 s.", "Our DFT code, r²SCAN relaxation (3 atoms, 640 k-points, 5 steps): 9 s on 4 vCPUs (AMD EPYC).", "Our DFT code, r²SCAN relaxation (3 atoms, 3,332 k-points, 5 steps): 10 s on 16 vCPUs (AMD EPYC).", "Our DFT code, r²SCAN single point with band energies (3 atoms, 810 k-points, bands at 234 k-points): 9 s on 4 vCPUs (AMD EPYC).", "Our DFT code, r²SCAN single point with density of states (3 atoms, 2,160 k-points): 15 s on 4 vCPUs (AMD EPYC).", "Our DFT code, r²SCAN+SOC single point with density of states (3 atoms, 2,160 k-points): 11 s on 16 vCPUs (AMD EPYC).", "Together these used 10 vCPU-minutes."]}}